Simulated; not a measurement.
{"formula": "Cu2MgO4", "space_group": "I4_1/a", "property": "relaxed structure and formation energy", "method": {"name": "r²SCAN", "program": "dft", "known_error": "On oxides and halides in our tests, it missed measured formation enthalpies by 0.07 eV per atom and volumes by 1% on average. Its competing phases and elements may have used one too. Put on one zero, their energies agreed within 0.13 meV per atom in nine of ten, but about one magnetic run in fifty ended in another state."}, "notes": ["A learned potential took the relaxation's first steps, and DFT finished it. No distortion of lower symmetry was looked for, except any that an order of spins or orbitals brings, so the crystal may be unstable against one.", "The hull is built from a list of measured and predicted phases of these elements, in the same method. Most of those were relaxed by a learned potential and then loosely by DFT, which in a few left the potential's cell as it was.", "In our tests the cohesive energies of 22 transition metals missed by 0.4 eV per atom on average, and a compound carries its elements' errors in proportion.", "The formation energy is relative to fcc Cu, hcp Mg and O₂ molecules.", "The relaxed crystal is itself among the listed phases, one from the Materials Project.", "In our tests on oxides and fluorides of Cu or Ag that is beyond divalent, the gap in r²SCAN was typically 45 to 65% narrower than HSE06's, which may itself be too wide."], "structure": {"origin_choice": 2, "cell": {"a": 5.368, "c": 9.313}, "sites": [["Cu", "8c", 0, 0, 0], ["Mg", "4b", 0, 0.25, 0.625], ["O", "16f", 0.1569, 0.0468, 0.8272]], "relaxed_in": "r²SCAN", "before_relaxation": {"source": "a calculated one from the Alexandria database", "space_group": "I4_1/a", "origin_choice": 2, "cell": {"a": 5.443, "c": 9.416}, "sites": [["Cu", "8c", 0, 0, 0], ["Mg", "4b", 0, 0.25, 0.625], ["O", "16f", 0.1591, 0.0483, 0.827]]}}, "values": {"formation_energy_eV_per_atom": -1.285, "energy_above_hull_meV_per_atom": 12, "cohesive_energy_eV_per_atom": 4.27, "band_gap_eV": 0.92, "gap_is_direct": false, "least_direct_gap_eV": 1.01, "density_g_per_cm3": 5.33, "volume_Å3_per_atom": 9.59, "magnetic_order": "none", "dimensions_of_bonding": 3, "is_polar": false, "nearest_neighbours_Å": {"Cu–O": 1.82, "Mg–O": 2.19}, "neighbours": {"Cu": "4 O (2 at 1.82 and 2 at 1.83 Å) and 2 Cu at 2.68 Å [CuO₄ square, angles 85 to 95°]", "Mg": "8 O (4 at 2.19 and 4 at 2.33 Å) [distorted MgO₈ triangular dodecahedron]", "O": "2 Cu at 1.82 and 1.83 Å (111° apart) and 2 Mg at 2.19 and 2.33 Å"}, "shortest_distances_of_other_pairs_Å": {"Cu–Mg": 3.22, "Mg–Mg": 3.55}, "lowest_mixture_of_other_formulas": [{"formula": "Cu3O4", "space_group": "P2_1/c", "share_of_atoms": 0.667, "formation_energy_eV_per_atom": -0.668, "structure_is_by_analogy": true}, {"formula": "MgO", "space_group": "Fm-3m", "share_of_atoms": 0.286, "formation_energy_eV_per_atom": -2.973, "structure_is_from": "the Materials Project"}, {"formula": "O2", "space_group": "C2/m", "share_of_atoms": 0.048, "formation_energy_eV_per_atom": -0.028, "structure_is_from": "the Materials Project"}], "energy_above_that_mixture_meV_per_atom": 12}, "notes_on_the_results": {"notes": ["Through its 4 O, Cu shares edges with 2 Mg, and corners with 4 Cu (Cu–O–Cu 111°) and 4 Mg. Through its 8 O, Mg shares edges with 4 Cu and 4 Mg, and corners with 8 Cu.", "Another structure of this formula, one from the Materials Project in space group Pbcm, lies 1 meV per atom above the crystal, which counts as a tie, and its volume is about 2% larger.", "No lower state came from starting with parallel or opposed spins.", "The band gap is indirect, from a point near k = (0.16, 0.48, 0) to Γ. The least direct gap lies at Γ. Here k is in the reciprocal axes of the conventional cell."]}, "run_times": {"relaxation_and_ground_state": ["The learned potential PET-MAD, first guess at the structure, which DFT may not use (14 atoms): 15 s on 4 vCPUs (AMD EPYC).", "r²SCAN single point, 4 runs (14 atoms): from 6 s (5×5×5 k-mesh, light settings) to 12 s (288 k-points) on 4 vCPUs (AMD EPYC), summing to 36 s.", "r²SCAN single point (14 atoms, 5×5×5 k-mesh, spin-polarised, light settings): 8 s on 16 vCPUs (AMD EPYC).", "r²SCAN relaxation (14 atoms, 128 k-points, 6 steps): 5 s on 16 vCPUs (AMD EPYC).", "r²SCAN single point with band energies (14 atoms, 6×6×6 k-mesh, bands at 126 k-points): 8 s on 16 vCPUs (AMD EPYC).", "r²SCAN single point with band energies, 2 runs (14 atoms, 6×6×6 k-mesh): 8 s (bands at 13 k-points) and 9 s (bands at 15 k-points) on 4 vCPUs (AMD EPYC).", "Together these used 10 vCPU-minutes."]}}